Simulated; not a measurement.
{"formula": "PbMnCl4", "space_group": "I4_1/amd", "property": "band gap", "method": {"name": "HSE06, without phonons or spin–orbit coupling, but for the values that name the coupling", "program": "dft", "known_error": "In our tests on 44 magnetic insulators of 3d metals, HSE06 missed the measured gap, mostly an edge of absorption, by 0.7 eV on average, and was usually too wide."}, "notes": ["Whether the gap is direct is judged in the zone of the magnetic cell, which is twice as large as the crystal's primitive cell and folds its bands.", "Excitations within a partly filled d shell can absorb light far below this gap.", "That is with the moments along c, and is only an estimate, since a magnet's band edges may be other states in the two methods.", "The remaining notes are on the crystal's structure and ground state.", "r²SCAN+U+rVV10 can choose the wrong magnetic order, or give one to a crystal that really has none."], "values": {"band_gap_eV": 4.4, "gap_type": "indirect", "least_direct_gap_eV": 4.61, "band_gap_with_spin_orbit_eV": 3.9, "sizes_of_the_largest_moments_within_atomic_spheres_μB": {"Mn": 4.33}}, "structure": {"origin_choice": 2, "cell": {"a": 9.199, "c": 8.402}, "sites": [["Pb", "4a", 0, 0.75, 0.125], ["Mn", "4b", 0, 0.25, 0.375], ["Cl", "16h", 0, 0.0627, 0.1842]], "relaxed_in": "r²SCAN+U+rVV10 (U = 1.7 eV on Mn)", "starting_structure": "a calculated one from the Alexandria database"}, "ground_state": {"method": "r²SCAN+U+rVV10", "program": "dft", "energy_above_hull_meV_per_atom": 93, "band_gap_eV": 3.78, "band_gap_with_spin_orbit_eV": 3.28, "magnetic_order": "antiferromagnetic"}, "notes_on_the_results": {"notes": ["The gap with spin–orbit coupling is HSE06's, less the 0.50 eV that the coupling takes from the gap in r²SCAN+U+rVV10 on this structure."]}, "run_times": {"this_property": ["HSE06 single point with band energies (24 atoms, 9 k-points, bands at 7 k-points, spin-polarised): 2.0 min on 16 vCPUs (Intel Xeon)."]}}